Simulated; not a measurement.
{"formula": "NbCo4Ir", "space_group": "F-43m", "property": "magnetic ground state among collinear orders", "method": {"name": "r²SCAN", "program": "dft", "known_error": "On metals of V to Ni other than oxides and halides in our tests, it told rightly whether a magnet has a net moment or is an antiferromagnet in 82 of 96, made strong magnets' net moments 14% too large on average, and gave moments to 13 of 22 that have no magnetic order. Its competing phases and elements may have used any of our builds. Put on one zero, their energies agreed within 0.13 meV per atom in nine of ten, but about one magnetic run in fifty ended in another state."}, "notes": ["The moments are spins alone, and a site's is that within a sphere whose radius is about 0.4 of its atom's shortest bond.", "The values with spin–orbit coupling rest on a further run, with no atom moved and the spins started along c. All the others leave it out.", "Moments that are too large can reverse the polarisation's sign, as they do in iron.", "r²SCAN puts the magnetic metals Cr, Fe and Co too low in energy beside many of their compounds, so one that has been made can seem unstable, most of all where that element is among its competing phases.", "In our tests r²SCAN made most magnetic metals' net moments too large, a few by over half. A weak moment can be several times too large, and even a large one may not be real."], "caution": "Some of these results are doubtful; see the notes after them.", "values": {"magnetic_order": "ferromagnetic", "kind_of_order_is_decided_in_this_method": true, "net_moment_μB_per_formula_unit": 7.5, "magnetisation_T": 1.18, "site_moments_μB": {"Nb": -0.33, "Co": 1.96, "Ir": 0.53}, "spin_polarisation_at_fermi_level_percent": -55, "with_spin_orbit": {"sizes_of_spin_moments_μB": {"Nb": 0.35, "Co": 1.94, "Ir": 0.5}, "net_spin_moment_μB_per_formula_unit": 7.35}, "without_it_on_the_same_k_points": {"sizes_of_spin_moments_μB": {"Nb": 0.36, "Co": 1.95, "Ir": 0.51}, "net_spin_moment_μB_per_formula_unit": 7.39}, "list_of_orders": [{"order": "parallel spins", "energy_meV_per_magnetic_atom": 0}, {"order": "spins opposed in 1/4 of the Co–Co pairs at 2.36 Å and half at 4.09 Å", "energy_meV_per_magnetic_atom": 142}, {"order": "spins opposed in 1/3 of the Co–Co pairs at 2.36 Å and 2/3 at 4.09 Å", "energy_meV_per_magnetic_atom": 181}, {"order": "spins opposed in 2/3 of the Co–Co pairs at 2.36 Å and 1/3 at 4.09 Å (1.5 μB on Co)", "energy_meV_per_magnetic_atom": 275}]}, "structure": {"cell": {"a": 6.674}, "sites": [["Nb", "4a", 0, 0, 0], ["Co", "16e", 0.6246, 0.6246, 0.6246], ["Ir", "4c", 0.25, 0.25, 0.25]], "relaxed_in": "r²SCAN", "starting_structure": "a calculated one from the Alexandria database"}, "ground_state": {"method": "r²SCAN", "program": "dft", "energy_above_hull_meV_per_atom": 16}, "notes_on_the_results": {"notes": ["By their coarse meshes of k-points, the list's energies can be several meV off.", "The polarisation is averaged over about 0.1 eV, and is negative since it favours the minority spin.", "The opposed moments on Nb are too small to count in the order's name, and over 0.5 μB they would make it ferrimagnetic.", "This is the lowest state found from nine collinear starts. The list's distances and energies, per Co, are from rougher runs with fewer k-points, on the structure relaxed from parallel spins. With the two compared states relaxed and with the full k-points, the best other state lies 117 meV per Co higher. The list leaves out further states, from +155 up."]}}